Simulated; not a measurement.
{"formula": "YRuGa3", "space_group": "Pm-3m", "property": "plasma frequency and Fermi velocity", "method": {"name": "r²SCAN", "program": "The DFT code and BoltzTraP2 26.3.1", "known_error": "In our tests on 28 metals, its plasma frequencies missed the measured ones by 13% in the median and were mostly too high, most of all in the magnets Fe and FeSn, at 1.7 and 2.6 times the measured."}, "notes": ["BoltzTraP2 interpolated the bands from 91 irreducible k-points. The sums over the Fermi surface are at 300 K, without spin–orbit coupling. The plasma frequency is Drude's, unscreened. All electrons are taken to have one mean free path λ, which isn't calculated. Correlations that make electrons heavier are left out."], "values": {"plasma_frequency_eV": 3.45, "rms_fermi_velocity_1e5_m_per_s": 4.8, "resistivity_times_mean_free_path_1e-16_ohm_m2": 21.4}, "structure": {"cell": {"a": 6.387}, "sites": [["Y", "3c", 0, 0.5, 0.5], ["Ru", "3d", 0.5, 0, 0], ["Ga", "1b", 0.5, 0.5, 0.5], ["Ga", "8g", 0.2091, 0.2091, 0.2091]], "relaxed_in": "r²SCAN", "starting_structure": "a calculated one from the Materials Project"}, "ground_state": {"method": "r²SCAN", "program": "dft", "energy_above_hull_meV_per_atom": 12, "magnetic_order": "none"}, "notes_on_the_results": {"notes": ["On their own k-mesh, these sums have 0.34 states per eV and atom at the Fermi level."]}, "run_times": {"this_property": ["r²SCAN single point with band energies (15 atoms, 256 k-points, bands at 20 k-points): 11 s on 4 vCPUs (AMD EPYC).", "r²SCAN single point with band energies, 4 runs (15 atoms, 256 k-points): from 8 s (bands at 44 k-points) to 23 s (bands at 320 k-points) on 16 vCPUs (AMD EPYC), summing to 62 s.", "BoltzTraP2, band interpolation and Boltzmann transport, 3 runs (15 atoms, 6 bands): from 3 s (20 irreducible k-points) to 4 s (91 irreducible k-points) on 4 vCPUs (AMD EPYC), summing to 10 s.", "Together these used 18 vCPU-minutes."]}}